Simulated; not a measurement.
{"formula": "Ti2CrIr2CuAl2", "space_group": "P-4m2", "property": "orbital make-up of the electronic states", "method": {"name": "r²SCAN, with Löwdin's projections of the states", "program": "our DFT code", "known_error": "In our tests on 61 crystals, our DFT code and VASP agreed within 0.05 eV on a centre and 1 point on a share nine times in ten, but another choice of orbitals often changes a share by 10 to 60% of itself, and typically moves a centre by 0.1 eV, or by 0.3 for an early metal's d and 0.7 for a metal's p."}, "notes": ["Our DFT code projects the states on free atoms' orbitals, made orthogonal by Löwdin's method, and our own script averages over energy, so counts and shares are approximate.", "A shell's centre is the mean energy of the middle 80% of its filled states, over all its element's atoms, and its marks are the means around their 10% and 90% points. Its count includes its share of the bonds, so a formally empty shell has one too.", "Energies are from the Fermi level, and states are counted down to −12 eV, or −17 for Ti 3d, Cr 3d and Al 3p. A shell may have gaps between its marks, so its centre is a mean and needn't be a level. Weight in a distant band can pull a mark far out, and the centre too.", "Densities of states are of both spins, and are converged to about 5%, except beside narrow peaks and in dips. Those at the Fermi level are averaged over about 0.1 eV, so beside a steep edge they take in its tail.", "The rest of the states lies in shells that aren't named, such as most elements' outer s, or in no orbital, as between the atoms. Most metals' empty p shells aren't projected on, so their neighbours' counts and shares take in part of that weight.", "These states are calculated without spin–orbit coupling, which would split Ir 5d.", "The remaining notes are on the crystal's structure and ground state.", "r²SCAN can give a metal moments that are too large, or that the real one lacks, and can choose the wrong order."], "caution": "The crystal's structure or ground state is in some doubt; see the notes after the results.", "values": {"filled_shells": {"Ti 3d": {"electrons_per_atom": 2.9, "centre_eV": -2.72, "lower_mark_eV": -5.6, "upper_mark_eV": -0.5}, "Cr 3d": {"electrons_per_atom": 5.1, "centre_eV": -2.64, "lower_mark_eV": -4.9, "upper_mark_eV": -1.2}, "Ir 5d": {"electrons_per_atom": 8.0, "centre_eV": -3.79, "lower_mark_eV": -5.5, "upper_mark_eV": -2.1}, "Cu 3d": {"electrons_per_atom": 9.7, "centre_eV": -3.57, "lower_mark_eV": -4.7, "upper_mark_eV": -2.3}, "Al 3p": {"electrons_per_atom": 2.6, "centre_eV": -3.97, "lower_mark_eV": -6.7, "upper_mark_eV": -1.1}}, "states_at_the_fermi_level_per_eV_per_atom": 0.24, "mean_states_per_eV_per_atom_in_ranges_from_the_fermi_level": {"−1.5 to 0 eV": 0.39, "−0.3 to 0 eV": 0.32, "0 to 0.3 eV": 0.48, "0 to 1.5 eV": 0.76}, "shares_at_the_fermi_level_percent": {"Cr 3d": 37, "Ti 3d": 33, "Ir 5d": 12, "Al 3p": 6, "Cu 3d": 3, "the rest": 9}, "states_at_the_fermi_level_per_eV_per_atom_of_its_element": {"Ti 3d": 0.32, "Cr 3d": 0.71, "Ir 5d": 0.12, "Cu 3d": 0.051, "Al 3p": 0.062}}, "structure": {"cell": {"a": 4.288, "c": 6.089}, "sites": [["Ti", "2g", 0, 0.5, 0.252], ["Cr", "1a", 0, 0, 0], ["Ir", "1b", 0.5, 0.5, 0], ["Ir", "1d", 0, 0, 0.5], ["Cu", "1c", 0.5, 0.5, 0.5], ["Al", "2g", 0, 0.5, 0.7422]], "relaxed_in": "r²SCAN", "starting_structure": "a calculated one from the Open Quantum Materials Database"}, "ground_state": {"method": "r²SCAN", "program": "our DFT code", "energy_above_hull_meV_per_atom": 0, "magnetic_order": "antiferromagnetic"}, "notes_on_the_results": {"notes": ["Within 1.5 eV of the Fermi level the density of states, per eV and atom and averaged over about 0.1 eV, is highest (1.31) at the upper end of that range. Within 1.5 eV of the Fermi level it is lowest (0.22) at −0.05 eV.", "The remaining notes are on the crystal's structure and ground state.", "In its magnetic order, a distortion shifts atoms by up to 0.02 Å, which is averaged out in the structure that is given."]}, "run_times": {"this_property": ["Our DFT code, r²SCAN single point with density of states (32 atoms, 128 k-points, 735-point k-mesh for the density of states, spin-polarised): 6.2 min on 16 vCPUs (AMD EPYC)."]}}